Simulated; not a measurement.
{"formula": "Y3FeAlS7", "space_group": "P6_3", "property": "electronic permittivity and Born charges", "method": {"name": "HSE06 perturbation theory, with the ions held, on the structure from r²SCAN, in its magnetic order and averaged over that order's domains", "program": "dft", "known_error": "In our tests of HSE06 on 15 magnetic insulators, beside four in which it gave no value or didn't finish, the electronic permittivity was typically 6% from the measured one, and no crystal's mean error was much over 10%, except in two compounds of Eu, whose values were 20 and 51% too high."}, "notes": ["The indices and the reflectance, at normal incidence, hold well below the gap and above the vibrations, and the polarisability is by Clausius and Mossotti's relation. A single permittivity is a mean over directions, and the single index and the reflectance follow from the mean electronic permittivity. The principal indices are listed lowest first, and the birefringence is their spread.", "Tensors have x along a and y in the plane of a and b, and a Born tensor is that of the atom at its site's listed position, with a row for each direction of the field. An element's sites are numbered in the structure's order.", "The structure's stability wasn't tested in HSE06.", "The remaining notes are on the crystal's structure and ground state.", "r²SCAN can choose the wrong magnetic order, or give one to a crystal that really has none."], "caution": "Some of these results are doubtful; see the notes after them.", "structure": {"cell": {"a": 9.622, "c": 6.144}, "sites": [["Y", "6c", 0.153, 0.3779, 0], ["Fe", "2a", 0, 0, 0.3289], ["Al", "2b", "1/3", "2/3", 0.4247], ["S", "2b", "1/3", "2/3", 0.7878], ["S", "6c", 0.0917, 0.5709, 0.2698], ["S", "6c", 0.1021, 0.2375, 0.5885]], "relaxed_in": "r²SCAN", "starting_structure": "a calculated one from the Materials Project"}, "values": {"electronic_permittivity": 6.31, "refractive_index": 2.51, "principal_refractive_indices": [2.502, 2.502, 2.532], "birefringence": 0.03, "reflectance_below_the_gap": 0.185, "electronic_polarisability_Å3_per_formula_unit": 37.6, "electronic_permittivity_tensor": [[6.26, 0, 0], [0, 6.26, 0], [0, 0, 6.41]], "born_charges_e": [{"site": "Y", "mean": 3.99, "tensor": [[3.45, -0.16, 0.18], [-0.06, 4.85, 0.52], [0.18, 0.03, 3.69]]}, {"site": "Fe", "mean": 1.95, "tensor": [[1.61, -0.01, 0], [0.01, 1.61, 0], [0, 0, 2.62]]}, {"site": "Al", "mean": 2.62, "tensor": [[2.43, 0.05, 0], [-0.05, 2.43, 0], [0, 0, 3.0]]}, {"site": "S1", "mean": -2.32, "tensor": [[-2.18, -0.02, 0], [0.02, -2.18, 0], [0, 0, -2.62]]}, {"site": "S2", "mean": -2.29, "tensor": [[-2.49, 0.23, 0.22], [0.25, -2.36, -0.11], [0.35, -0.11, -2.01]]}, {"site": "S3", "mean": -2.45, "tensor": [[-2.47, -0.03, 0.13], [-0.12, -2.22, -0.4], [0.07, -0.24, -2.68]]}]}, "ground_state": {"method": "r²SCAN", "program": "dft", "energy_above_hull_meV_per_atom": 18, "magnetic_order": "antiferromagnetic", "kind_of_order_is_decided_in_this_method": false}, "notes_on_the_results": {"notes": ["Where the gap without exact exchange is narrow or closed, as it is here, HSE06's electronic permittivity can be far off.", "The remaining notes are on the crystal's structure and ground state.", "The magnetic order is undecided, since the states that were compared may fill their orbitals differently.", "A distortion to a lower symmetry strains the crystal by up to 0.5% and shifts atoms by up to 0.04 Å, which is averaged out in the structure that is given.", "Without a U, the gap in r²SCAN of a compound with moments on an open d shell can be several times too narrow."]}, "run_times": {"this_property": ["HSE06 single point (24 atoms, 24 k-points, spin-polarised): 5.3 min on 16 vCPUs (Intel Xeon).", "HSE06 DFPT permittivity and Born charges with their ground state (24 atoms, 24 k-points, further k-points of its own for the field's response, spin-polarised): 27 min on 32 vCPUs (Intel Xeon).", "Together these used 16 vCPU-hours."]}}